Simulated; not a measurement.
{"formula": "Zn3Te2Se", "space_group": "Cc", "property": "point defect", "of": {"defect": "Li on Zn's site", "site": ["Zn", "4a", 0, 0.0751, 0]}, "method": {"name": "HSE06 supercell at one k-point, with the atoms held where r²SCAN+rVV10 left them after a search in PBEsol, and corrected for its size", "program": "VASP 6.6.1, with our DFT code for the band gap and the permittivities, and pydefect 0.10.1 for the correction", "known_error": "Only two deep acceptors' levels were checked, which were 0.06 and 0.13 eV deeper than measured."}, "notes": ["Only the nearest neighbours are listed, so longer bonds may be left out.", "A shallow level's depth isn't the hybrid's own, since the model takes its mass and permittivity from the study in r²SCAN.", "The remaining notes are on the crystal's structure and ground state.", "The gap in r²SCAN+rVV10 is typically 20 to 30% too narrow, by our tests.", "With spin–orbit coupling a gap in r²SCAN+rVV10 is usually too narrow, so it needn't be nearer the real one than the gap without."], "caution": "Some of these results are doubtful; see the notes after them.", "structure": {"cell": {"a": 7.269, "b": 12.589, "c": 7.265, "beta": 109.43}, "sites": [["Zn", "4a", 0, 0.0751, 0], ["Zn", "4a", 0.0044, 0.2396, 0.5187], ["Zn", "4a", 0.0268, 0.4165, 0.0199], ["Te", "4a", 0.3847, 0.0846, 0.1374], ["Te", "4a", 0.3854, 0.253, 0.6371], ["Se", "4a", 0.3853, 0.42, 0.1382]], "relaxed_in": "r²SCAN+rVV10", "starting_structure": "a calculated one from the Alexandria database"}, "values": {"host_band_gap_eV": 2.23, "stable_charges": [0, -1], "transition_levels": [{"charges": "0/-1", "above_valence_band_eV": 0.06, "below_conduction_band_eV": 2.17, "kind": "shallow acceptor"}]}, "ground_state": {"method": "r²SCAN+rVV10", "program": "our DFT code", "energy_above_hull_meV_per_atom": 13, "magnetic_order": "none"}, "notes_on_the_results": {"notes": ["Charges from +1 to −1 were calculated, in a supercell of 48 atoms whose images lie 11.1 Å apart. There, at one mean-value k-point, away from Γ, VASP relaxed ten defect structures with PBEsol, and then, with r²SCAN+rVV10, the best at each charge that the defect held. A relaxation stops, often at its first step in the second functional, once it is predicted to gain under 4 meV more in the first or 8 meV in the second, and that gain is counted. One that runs out of steps may have up to 50 meV left. The size correction (after Kumagai and Oba) uses a static permittivity of 10.1 to 10.2 by axis. Of three sites it is on the one that is lowest at a charge of −1, by 0.13 and 0.17 eV in PBEsol. Its other charges were started only there, and on another site its levels may differ.", "VASP then ran HSE06 on two of the defect's structures and on the perfect cell, with the atoms held. Those are the states that were stable in r²SCAN or might become so, and the hybrid hasn't tested any other charge. The valence-band top is the perfect cell's highest level, moved by r²SCAN's step from its k-point to the true top, and the gap of 2.2 eV is HSE06's by our DFT code. These values leave out spin–orbit coupling, which narrows the ground state's gap by 0.21 eV.", "As the Fermi level rises through the gap, the defect's charge goes from 0 to −1. (0/−1) is shallow: no deeper state of its hole was found, and a hydrogen-like model with a calculated band mass of 0.41 free-electron masses binds it by roughly 0.055 eV. No positive state was found to be stable in the gap.", "Counting from the valence-band top, the study from r²SCAN+rVV10's energies, in the same gap, has (0/−1) shallow, about 0.055 eV from the valence-band top by a hydrogen-like model.", "At a charge of −1, it has 2 Se at 2.48 Å and 2 Te at 2.69 Å, where Zn had 2 Se at 2.47 Å and 2 Te at 2.64 Å.", "In HSE06 some of the charge is in a band at a charge of 0, so that state is left out.", "These further numbers aren't settled. A state at a charge of 0 isn't counted, since some of the charge is in a band. If it is counted, then by HSE06's own states, at 0 and −1, (0/−1) lies 0.23 eV above the valence-band top. The energy of so spread a hole depends on the cell. At its one k-point, the perfect crystal's highest filled level lies 0.08 eV below the valence-band top, and the hole gains up to 0.10 eV by exchange with itself."]}, "run_times": {"this_property": ["Our DFT code, r²SCAN single point, 2 runs (12 atoms): 22 s (5×5×5 k-mesh) and 29 s (36 k-points) on 4 vCPUs.", "Our DFT code, r²SCAN single point with band energies, 2 runs (12 atoms, 36 k-points): 11 s (bands at 83 k-points) and 11 s (bands at 19 k-points) on 16 vCPUs (AMD EPYC).", "Our DFT code, r²SCAN single point with band energies (12 atoms, 4×4×4 k-mesh, bands at 4 k-points): 25 s on 4 vCPUs (AMD EPYC).", "Our DFT code, HSE06 single point with band energies (12 atoms, 36 k-points, bands at 2 k-points): 2.5 min on 16 vCPUs (AMD EPYC).", "Our DFT code, r²SCAN DFPT Γ-point phonons, permittivity and Born charges with their ground state (12 atoms, 60 k-points, 5×5×5 k-mesh for the density and further k-points of its own for the field's response): 3.7 min on 16 vCPUs (AMD EPYC).", "pydefect, finite-size charge corrections, 10 runs: 1 to 3 s each on 4 vCPUs (AMD EPYC), summing to 17 s.", "Its runs, timed or not, include those on the perfect crystal, and the semilocal search for the defect's structures."]}}